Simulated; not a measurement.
{"formula": "SrCuAtO6", "space_group": "P312", "property": "electric field gradients and quadrupole couplings", "method": {"name": "r²SCAN+U (U = 3 eV on Cu)", "program": "dft", "known_error": "In our tests on 74 crystals, none a known magnet or with a U, 83 quadrupole couplings lay typically 10% from the measured ones, but small ones can be far off, and in four salts with nearly degenerate d orbitals Fe's Mössbauer splittings were mostly 1.6 to 3 times too large."}, "notes": ["The gradients are for atoms at rest. Vzz is the tensor's principal value of largest size. A coupling is the size of eQVzz/h, for the isotope's tabulated quadrupole moment Q (Stone, IAEA, INDC(NDS)-0833, 2021).", "Spin–orbit coupling is left out, which can move the gradients at and beside At. In our tests it moved some heavy elements' by next to nothing, and Bi's in Bi₂Se₃ by over half.", "We haven't compared a gradient at At with measurement, so the known error doesn't cover it.", "The gradients are those of the magnetic state, whose order, uneven filling of the orbitals or slight distortion can give a site a gradient or an asymmetry that the structure's symmetry forbids. Where it makes a site's atoms differ, the largest is given. An NQR line leaves out the hyperfine field of that order, which would split it.", "The remaining notes are on the crystal's structure and ground state.", "Nearly all the compounds of At from which the hull is built are copies of like elements' compounds, so a missing competing phase is likelier than usual.", "Spin–orbit coupling, left out unless a result names it, is strong in At. In our r²SCAN tests it raised four astatides' formation energies by 0.2 eV per At atom, lowered KAtF₄'s by as much, and narrowed the astatides' gaps by up to 0.9 eV.", "In our tests on ten oxides and oxychlorides of divalent Cu, the gap in r²SCAN with a U missed measured ones by 0.4 eV on average, and was from 1.0 too narrow to 0.4 too wide.", "r²SCAN+U can choose the wrong magnetic order, or give one to a crystal that really has none."], "values": {"sites": {"Sr": {"Vzz_1e21_V_per_m2": -4.91, "asymmetry": 0.0, "isotope": "87Sr", "quadrupole_coupling_size_MHz": 36.2, "highest_NQR_line_MHz": 6.03}, "Cu": {"Vzz_1e21_V_per_m2": 0.87, "asymmetry": 0.05, "Vzz_axis": "at 53° to its shortest bond (to O)", "isotope": "63Cu", "quadrupole_coupling_size_MHz": 4.64, "highest_NQR_line_MHz": 2.32}, "At": {"Vzz_1e21_V_per_m2": 4.41, "asymmetry": 0.0}, "O": {"Vzz_1e21_V_per_m2": 12.6, "asymmetry": 0.8, "isotope": "17O", "quadrupole_coupling_size_MHz": 7.8, "highest_NQR_line_MHz": 2.13}}}, "structure": {"cell": {"a": 5.238, "c": 5.443}, "sites": [["Sr", "1a", 0, 0, 0], ["Cu", "1d", "1/3", "2/3", 0.5], ["At", "1f", "2/3", "1/3", 0.5], ["O", "6l", 0.001, 0.3762, 0.7064]], "relaxed_in": "r²SCAN+U (U = 3 eV on Cu)", "starting_structure": "a guess, made by putting other elements into another crystal's structure, with its cell estimated from like compounds, by learned potentials and a fit to DFT's volumes"}, "ground_state": {"method": "r²SCAN+U", "program": "dft", "energy_above_hull_meV_per_atom": 88, "magnetic_order": "antiferromagnetic"}, "notes_on_the_results": {"notes": ["By Löwdin's projections, Cu's d orbitals hold 9.02 electrons, and dxy + dx²−y² − (dxz + dyz)/2 − dz² is +0.01, with z along the axis of Vzz. These counts move charge from anions to cations, so they compare only between sites with like neighbours, and to about 0.03 electron. A positive imbalance makes Vzz more positive, but uneven p orbitals, which aren't counted, often outweigh it."]}, "run_times": {"this_property": ["r²SCAN+U single point with electric field gradients (18 atoms, 192 k-points, spin-polarised): 34 s on 16 vCPUs (Intel Xeon).", "r²SCAN+U single point (18 atoms, 192 k-points, spin-polarised): 65 s on 16 vCPUs (Intel Xeon).", "Together these used 26 vCPU-minutes."]}}